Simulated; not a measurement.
{"formula": "UBr2Cl", "space_group": "Cmcm", "property": "band gap", "method": {"name": "HSE06, without phonons or spin–orbit coupling", "program": "dft", "known_error": "We have no test on such magnets, and in our tests on four magnetic dioxides of actinides HSE06 missed the measured gap by 0.3 eV on average."}, "notes": ["The least direct gap is taken within one spin.", "Spin–orbit coupling, which is left out, splits a partly filled f shell, and may change this gap markedly.", "Coordinates of k are in the reciprocal axes of the conventional cell.", "The remaining notes are on the crystal's structure and ground state.", "A partly filled 5f shell has several states in r²SCAN, and a calculation can end in one that is up to 0.1 eV per atom above the lowest, with another gap and another ranking of the magnetic orders.", "The ground state's moments on uranium are the spins alone, without the orbital moments that spin–orbit coupling brings. The real moments on uranium, and their order, may be quite different, or they may vanish.", "r²SCAN puts the filled 5f levels of uranium too high and the empty ones too low, so the real gap may be much wider than r²SCAN's, as it was by 1.5 to 2 eV in our tests of three dioxides.", "r²SCAN+rVV10 can choose the wrong magnetic order, or give one to a crystal that really has none."], "caution": "Some of these results are doubtful; see the notes after them.", "values": {"band_gap_eV": 1.82, "gap_type": "indirect, but nearly direct", "valence_top_at": "Γ", "conduction_bottom_at": "zone-boundary point k = (0, 1, 0)", "least_direct_gap_eV": 1.85, "least_direct_gap_at": "zone-boundary point k = (0, 1, 0)", "band_gap_with_spin_orbit_eV": null}, "structure": {"cell": {"a": 4.071, "b": 12.448, "c": 9.111}, "sites": [["U", "4c", 0, 0.24, 0.25], ["Br", "8f", 0, 0.14, 0.5634], ["Cl", "4c", 0, 0.5892, 0.25]], "relaxed_in": "r²SCAN+rVV10", "starting_structure": "a calculated one from the Open Quantum Materials Database"}, "ground_state": {"method": "r²SCAN+rVV10", "program": "dft", "energy_above_hull_meV_per_atom": 10, "band_gap_eV": 0.61, "band_gap_with_spin_orbit_eV": 0.45, "magnetic_order": "ferromagnetic", "kind_of_order_is_decided_in_this_method": false}, "notes_on_the_results": {"notes": ["Both edges belong to the majority spin.", "HSE06's state is the lower of two that were found with the d or f orbitals filled differently, by 5 meV per atom.", "HSE06 with spin–orbit coupling isn't set up here for magnets. The change that the coupling makes in r²SCAN+rVV10 would leave a gap of 1.66 eV, but what it does to this partly filled shell there needn't hold in HSE06.", "The remaining notes are on the crystal's structure and ground state.", "The magnetic order is undecided, since the lowest states are too close to rank with confidence.", "The gap depends on the order: in r²SCAN+rVV10 and on the same k-points, another state, with opposed spins and no net moment, has a gap that is 0.16 eV wider."]}, "run_times": {"this_property": ["HSE06 single point with band energies, 2 runs (8 atoms, 45 k-points, bands at 6 k-points, spin-polarised): 3.0 to 4.1 min each on 16 vCPUs (AMD EPYC).", "PBEsol+U single point, 2 runs (8 atoms, 12 k-points, spin-polarised): 7 to 8 s each on 4 vCPUs (AMD EPYC).", "PBEsol+U search for the lowest filling of the orbitals (8 atoms, 12 k-points, spin-polarised, light settings): 23 s on 4 vCPUs (AMD EPYC).", "Together these used 1.9 vCPU-hours."]}}